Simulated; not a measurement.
{"material": "amorphous SiO₂/largely crystalline HfO₂ with an oxide layer of 75% Al and 25% Sc", "family": "dipole layers between amorphous silica and largely crystalline hafnia", "design": {"dopant": "Sc", "codopant": "Al", "share": 75}, "added_cations_1e14_per_cm2": {"Al": 5.44, "Sc": 1.81}, "method": "Learned potentials made this structure. NEP89 quenched the two films, and PET-MAD relaxed them, and then, with every mass set to 25 u, melted the middle of the stack at 5000 K, held it at 3200 K for 4.5 ps, cooled it to 1400 K in 9 ps and then to 100 K, and relaxed it. r²SCAN at 500 eV (PAW, Γ point, dipole correction) then relaxed it for up to 12 steps, towards 0.12 eV/Å. Atoms tagged 0 stayed where the potentials put them, and those tagged 2 moved as one body. The undoped stacks' and crystalline oxides' values were calculated beforehand in the DFT code, with the same PAW files. A threshold shift is the vacuum step of a blank, which is the same stack with a layer of HfO₂, less this stack's.", "check_against_measurements": "This method missed its check: for six elements, differences between mean shifts were 0.32 V off, where 0.25 was allowed and predicting no change gives 0.44. That supports a large change's direction, and not its size. The other quantities are unchecked. Measured with Al alone, in other stacks: +40 mV for each 10¹⁴/cm² (Suarez-Segovia et al., IEEE Electron Device Letters), and +0.12 V for 0.56 nm of its oxide (Zheng et al., IEEE Transactions on Electron Devices, 2022). Measured with Sc alone, in other stacks: −0.05 V for a whole film of its oxide, with fixed charge taken out (Adachi et al., ECS Transactions 11(4), 157, 2007).", "limits": "There is no silicon channel, gate metal or fixed charge, and the layer was put at the interface by hand. The potentials have no explicit long-range electrostatics. PET-MAD's energies favour large dipoles more than r²SCAN's do, so it probably exaggerates differences between layers. The slab's free faces can set its gap. The melt's height is fixed by an assumed volume for each oxide, which the added thickness mostly repeats.", "note": "This is one small glass. Its step scatters from glass to glass by 0.6 to 1.2 V, depending on the layer, so only the mean of many is a prediction. A state's shares are as the DFT code divides it among the atoms, and another division would give other shares.", "zero_of_the_shifts": "The blank only adds HfO₂ to HfO₂, which should shift nothing, yet its vacuum step lies 0.26 ± 0.05 V from that of the stack with no layer, for an unknown cause. So the zero of these shifts is unsure by about that much, and those from the blank were mostly more negative than the measured ones.", "threshold_shift_of_all_cells_V": {"mean": 0.098, "standard_error": 0.076, "cells": 128, "mean_from_the_stack_with_no_layer": 0.363}, "r2SCAN": {"vacuum_step_hafnia_less_silica_eV": -1.962, "slab_gap_eV": 3.829, "highest_filled_state_shares": {"O": 0.96, "Si": 0.02, "Hf": 0.01, "Al": 0.0, "Sc": 0.0}, "lowest_empty_state_shares": {"O": 0.4, "Si": 0.0, "Hf": 0.6, "Al": 0.0, "Sc": 0.0}, "threshold_shift_V": 0.057, "largest_force_left_eV_per_angstrom": 0.624, "dopants": {"Al": {"effective_coordination_number": 4.21, "oxygen_bond_angstrom": 1.796, "share_of_its_oxygens_on_Si": 0.36, "share_of_its_oxygens_on_Hf": 0.73}, "Sc": {"effective_coordination_number": 4.26, "oxygen_bond_angstrom": 2.055, "share_of_its_oxygens_on_Si": 0.7, "share_of_its_oxygens_on_Hf": 0.5}}, "Si_O_Si_bridges": 39, "oxygens_on_one_Si": 18, "O_O_bonds": 0}, "structure_from_the_learned_potentials": {"cell_angstrom": [10.5, 10.5, 29.0], "elements": "O O O O O Si O Si O O O O Si O Si O Si O Si O O O O Si O Si Si Si O Si O O O Si O Si Si O Si Si O O Si O O Si O Si O O O O O O O Si Si O O O O Si O O O O O O Si O O Si O Hf O O O O Hf Hf O O Hf O O Hf O O Hf O Hf O O O O O Hf O Hf O O O O O O O Hf O O O Hf Hf Hf O O Hf O Hf Hf O O O Hf Hf Hf O O O O O O Hf Hf Hf O O Hf O O O O O O Hf O O Al Al O Sc O Al O Al O O O Al O O Sc Al O O", "tags": "00010111010101100110000000010110111000000010110111001100010111111011110112222121121122112121222212112222122121122112121222111122211211121111121211111111111111111111", "positions_angstrom": [[1.98, 3.914, 8.124], [7.871, 2.614, 8.242], [5.545, 5.747, 6.746], [5.369, 8.42, 10.727], [4.013, 0.08, 6.166], [0.833, 1.39, 12.19], [3.682, 4.88, 10.779], [0.787, 4.391, 11.921], [9.98, 6.447, 5.364], [8.414, 4.155, 10.362], [4.756, 4.007, 8.513], [6.286, 2.602, 13.281], [0.583, 4.335, 8.853], [7.382, 9.684, 9.685], [4.023, 8.678, 11.609], [0.914, 9.46, 9.103], [7.845, 2.907, 6.627], [9.816, 1.42, 12.828], [2.045, 10.437, 9.719], [8.814, 4.104, 6.106], [8.344, 1.584, 5.791], [6.611, 7.559, 8.423], [1.002, 4.284, 5.71], [5.262, 9.753, 6.782], [1.362, 9.98, 6.59], [8.335, 0.04, 6.314], [10.143, 5.045, 6.204], [8.875, 1.3, 18.601], [5.351, 8.254, 6.158], [8.968, 5.418, 15.643], [1.157, 0.908, 10.658], [2.798, 0.661, 8.417], [9.954, 4.41, 12.77], [7.646, 0.148, 10.943], [4.03, 1.88, 12.579], [9.176, 7.733, 6.002], [5.084, 4.227, 6.944], [10.095, 8.07, 7.299], [2.203, 3.553, 6.536], [0.196, 9.522, 7.655], [6.27, 3.27, 6.376], [4.989, 9.603, 8.369], [5.545, 2.021, 11.979], [9.394, 0.018, 7.569], [8.484, 1.472, 10.489], [5.033, 4.349, 10.052], [2.123, 1.965, 6.231], [3.471, 5.599, 12.22], [8.312, 9.834, 12.214], [6.186, 5.454, 10.254], [6.756, 10.362, 6.653], [8.835, 9.25, 5.385], [3.533, 7.197, 12.049], [4.158, 9.516, 12.968], [10.26, 2.956, 9.026], [2.582, 0.539, 6.818], [6.294, 7.138, 6.875], [3.036, 9.527, 10.614], [7.734, 7.048, 6.195], [4.31, 4.863, 13.362], [8.086, 4.019, 15.342], [7.562, 5.349, 11.141], [8.195, 1.521, 14.789], [1.869, 5.385, 12.731], [1.416, 2.912, 12.109], [10.331, 5.324, 7.807], [5.54, 2.954, 10.681], [0.781, 4.911, 10.366], [8.742, 2.789, 9.567], [7.303, 4.826, 12.623], [3.7, 4.014, 6.128], [6.066, 8.797, 9.326], [9.155, 4.581, 19.186], [1.882, 7.334, 22.108], [5.38, 0.651, 23.636], [0.132, 0.965, 21.81], [5.379, 3.458, 23.574], [1.413, 4.403, 18.394], [8.883, 2.084, 22.103], [6.744, 8.535, 15.794], [5.604, 2.395, 15.954], [1.88, 0.652, 23.631], [3.834, 3.294, 19.148], [2.047, 10.1, 19.719], [5.384, 8.712, 23.582], [5.383, 7.335, 22.113], [5.098, 7.263, 16.291], [3.626, 7.675, 18.22], [3.633, 10.0, 23.208], [1.816, 7.508, 19.963], [0.134, 10.002, 23.206], [7.791, 2.169, 17.722], [3.632, 0.966, 21.816], [8.883, 5.899, 23.633], [5.378, 5.898, 23.636], [7.136, 8.743, 21.631], [1.806, 0.605, 18.078], [0.132, 6.218, 21.814], [8.076, 7.72, 13.12], [7.057, 5.724, 19.257], [1.881, 5.898, 23.629], [3.632, 6.218, 21.813], [1.878, 3.459, 23.569], [7.132, 6.219, 21.821], [10.422, 1.72, 18.173], [3.626, 3.488, 21.619], [0.13, 4.748, 23.198], [6.925, 8.05, 17.855], [0.132, 8.739, 21.628], [2.294, 6.887, 16.236], [0.214, 3.371, 19.485], [3.628, 4.748, 23.2], [5.381, 2.084, 22.107], [8.784, 2.205, 19.98], [3.571, 1.781, 17.777], [7.133, 10.001, 23.212], [5.469, 2.539, 20.01], [1.881, 2.083, 22.1], [7.012, 9.026, 19.531], [1.885, 8.71, 23.577], [8.881, 3.46, 23.572], [0.127, 3.489, 21.615], [1.94, 6.297, 18.223], [4.403, 3.087, 14.433], [0.152, 8.637, 19.4], [3.623, 1.188, 14.955], [7.13, 3.492, 21.621], [7.132, 0.969, 21.822], [8.884, 8.711, 23.585], [2.897, 3.884, 15.439], [5.389, 10.161, 19.408], [7.13, 4.749, 23.205], [7.11, 3.716, 19.362], [3.795, 9.06, 19.638], [8.799, 7.684, 19.923], [8.887, 0.652, 23.633], [5.405, 6.304, 18.228], [1.988, 2.298, 19.884], [8.856, 6.491, 14.434], [6.377, 7.824, 13.942], [8.612, 10.267, 18.978], [3.641, 8.742, 21.626], [0.023, 5.001, 15.809], [8.883, 7.338, 22.113], [3.672, 5.338, 18.974], [5.389, 7.591, 20.002], [3.322, 0.446, 13.41], [8.783, 0.238, 13.778], [1.631, 0.406, 13.163], [1.738, 5.296, 14.97], [8.476, 9.234, 14.682], [8.759, 6.263, 18.633], [3.231, 9.895, 16.966], [4.507, 0.851, 16.447], [5.778, 10.135, 16.147], [8.27, 6.065, 16.94], [5.587, 4.164, 18.08], [3.562, 8.149, 16.518], [10.493, 6.922, 18.307], [6.198, 0.63, 11.503], [8.367, 3.348, 13.36], [7.357, 2.466, 15.97], [8.197, 6.832, 11.297], [0.51, 9.639, 17.752]]}, "structure_after_r2SCAN": {"cell_angstrom": [10.5, 10.5, 29.0], "elements": "O O O O O Si O Si O O O O Si O Si O Si O Si O O O O Si O Si Si Si O Si O O O Si O Si Si O Si Si O O Si O O Si O Si O O O O O O O Si Si O O O O Si O O O O O O Si O O Si O Hf O O O O Hf Hf O O Hf O O Hf O O Hf O Hf O O O O O Hf O Hf O O O O O O O Hf O O O Hf Hf Hf O O Hf O Hf Hf O O O Hf Hf Hf O O O O O O Hf Hf Hf O O Hf O O O O O O Hf O O Al Al O Sc O Al O Al O O O Al O O Sc Al O O", "tags": "00010111010101100110000000010110111000000010110111001100010111111011110112222121121122112121222212112222122121122112121222111122211211121111121211111111111111111111", "positions_angstrom": [[1.98, 3.914, 8.124], [7.871, 2.614, 8.242], [5.545, 5.747, 6.746], [5.494, 8.46, 10.727], [4.013, 0.08, 6.166], [1.121, 1.497, 12.183], [3.865, 4.808, 10.854], [0.956, 4.5, 11.88], [9.98, 6.447, 5.364], [8.429, 4.027, 10.537], [4.756, 4.007, 8.513], [6.535, 2.924, 13.07], [0.583, 4.335, 8.853], [7.402, 9.746, 9.597], [4.136, 8.693, 11.577], [0.914, 9.46, 9.103], [7.845, 2.907, 6.627], [10.073, 1.462, 12.633], [2.117, 10.375, 9.698], [8.814, 4.104, 6.106], [8.344, 1.584, 5.791], [6.611, 7.559, 8.423], [1.002, 4.284, 5.71], [5.262, 9.753, 6.782], [1.362, 9.98, 6.59], [8.335, 0.04, 6.314], [10.143, 5.045, 6.204], [9.776, 1.297, 18.439], [5.351, 8.254, 6.158], [9.568, 5.366, 15.561], [1.43, 0.907, 10.707], [2.798, 0.661, 8.417], [10.113, 4.571, 12.697], [7.767, 0.1, 10.903], [4.295, 1.955, 12.642], [9.176, 7.733, 6.002], [5.084, 4.227, 6.944], [10.095, 8.07, 7.299], [2.203, 3.553, 6.536], [0.196, 9.522, 7.655], [6.27, 3.27, 6.376], [4.989, 9.603, 8.369], [5.754, 2.074, 11.929], [9.394, 0.018, 7.569], [8.577, 1.424, 10.449], [5.154, 4.301, 10.022], [2.123, 1.965, 6.231], [3.607, 5.63, 12.21], [8.559, 9.758, 12.052], [6.303, 5.412, 10.23], [6.756, 10.362, 6.653], [8.835, 9.25, 5.385], [3.712, 7.206, 12.03], [4.25, 9.548, 12.922], [10.26, 2.956, 9.026], [2.582, 0.539, 6.818], [6.294, 7.138, 6.875], [3.095, 9.402, 10.543], [7.734, 7.048, 6.195], [4.299, 4.961, 13.507], [8.666, 3.986, 15.189], [7.715, 5.465, 11.056], [8.462, 1.511, 14.506], [2.017, 5.496, 12.658], [1.621, 3.038, 12.053], [10.331, 5.324, 7.807], [5.673, 2.864, 10.544], [0.854, 4.968, 10.318], [8.757, 2.75, 9.564], [7.61, 5.328, 12.679], [3.7, 4.014, 6.128], [6.106, 8.825, 9.292], [10.106, 4.618, 19.346], [2.861, 7.39, 21.994], [6.359, 0.708, 23.522], [1.111, 1.021, 21.695], [6.358, 3.515, 23.46], [2.213, 4.44, 18.232], [9.862, 2.14, 21.989], [7.541, 8.509, 15.615], [6.239, 2.379, 15.867], [2.859, 0.708, 23.517], [4.811, 3.25, 19.042], [2.955, 10.116, 19.571], [6.362, 8.768, 23.468], [6.362, 7.392, 21.998], [5.993, 7.137, 16.17], [4.6, 7.62, 18.114], [4.612, 10.056, 23.093], [2.792, 7.53, 19.85], [1.112, 10.058, 23.091], [8.694, 2.145, 17.541], [4.61, 1.022, 21.702], [9.861, 5.955, 23.519], [6.356, 5.954, 23.521], [8.115, 8.8, 21.516], [2.685, 0.548, 17.898], [1.11, 6.274, 21.699], [8.402, 7.56, 12.934], [7.951, 5.728, 19.271], [2.859, 5.954, 23.515], [4.61, 6.275, 21.699], [2.857, 3.515, 23.454], [8.11, 6.276, 21.706], [11.334, 1.704, 18.028], [4.604, 3.544, 21.504], [1.108, 4.804, 23.084], [7.877, 7.991, 17.687], [1.11, 8.795, 21.513], [3.152, 6.861, 16.168], [1.155, 3.346, 19.365], [4.607, 4.804, 23.085], [6.359, 2.14, 21.992], [9.712, 2.189, 19.829], [4.485, 1.675, 17.751], [8.112, 10.058, 23.097], [6.452, 2.549, 19.904], [2.859, 2.14, 21.986], [7.94, 8.991, 19.368], [2.864, 8.766, 23.463], [9.859, 3.516, 23.458], [1.106, 3.546, 21.501], [2.886, 6.274, 18.153], [4.869, 3.091, 14.525], [1.089, 8.631, 19.283], [4.183, 1.171, 15.006], [8.109, 3.549, 21.506], [8.111, 1.025, 21.708], [9.862, 8.767, 23.471], [3.565, 3.884, 15.715], [6.325, 10.137, 19.257], [8.109, 4.805, 23.09], [8.091, 3.744, 19.274], [4.729, 9.052, 19.497], [9.737, 7.693, 19.828], [9.865, 0.709, 23.519], [6.373, 6.251, 18.102], [2.94, 2.382, 19.809], [9.053, 6.647, 14.656], [6.785, 8.052, 13.772], [9.511, 10.266, 18.826], [4.619, 8.798, 21.512], [0.653, 5.094, 15.422], [9.862, 7.394, 21.999], [4.596, 5.27, 18.849], [6.336, 7.612, 19.884], [3.602, 0.525, 13.477], [9.124, 0.231, 13.536], [1.91, 0.677, 13.315], [2.52, 5.303, 14.929], [9.105, 9.208, 14.434], [9.71, 6.218, 18.64], [4.1, 9.794, 16.874], [5.306, 0.778, 16.359], [6.594, 10.108, 16.069], [9.105, 5.669, 17.08], [6.56, 4.147, 17.952], [4.471, 8.058, 16.405], [11.419, 6.899, 18.242], [6.405, 0.632, 11.637], [8.568, 3.484, 13.185], [7.999, 2.451, 15.875], [8.425, 6.913, 10.952], [1.397, 9.584, 17.614]]}, "run_times": ["melt and quench of 2 cells with the learned potential PET-MAD, 64 runs (164 atoms): 2,439 to 7,395 s each on 4 vCPUs (AMD EPYC, Intel Xeon).", "r²SCAN relaxation, 128 runs (164 atoms): 96 to 941 s each on 16 vCPUs (AMD EPYC, Intel Xeon).", "HSE06 single point, 4 runs (164 atoms): 360 to 808 s each on 16 vCPUs (AMD EPYC, Intel Xeon)."]}